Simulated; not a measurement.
{"formula": "MnPdAl2", "space_group": "P4/mmm", "property": "optical response and colour of a metal", "method": {"name": "r²SCAN", "program": "dft", "known_error": "In our tests on 21 metals, its reflectance near 633 nm missed the measured one by 4 percentage points in the median, but by 19 to 28 in copper, TiN and AuAl₂, and in an earlier test by 38 in VN."}, "notes": ["The spectrum is that of independent particles, without local fields or spin–orbit coupling. The free electrons' damping isn't calculated, but taken as 0.1 eV. The transitions between bands are smeared by 0.1 eV, and their lifetimes, which would smooth peaks and dips, are left out.", "A reflectance is a flat surface's at normal incidence, and the colour is that of its mirror reflection in daylight. They and ε are means over polarisations. The film is free-standing and has that mean ε, and the sunlight is AM1.5G. The sphere is far smaller than the wavelength, and a value for a range is a mean over photon energy. The dip is the lowest clear local minimum from 390 to 750 nm, and its place is only rough.", "These are the figures of the magnetic order that is given, and can change much with that order. The plasma energy and colour can be far off if the moments are false.", "The lowest plasmon is taken as the first energy at which ε₁ rises through zero with an ε₂ under 2, or under 5 if that zero is sharp. The strongest peak of energy loss can lie far higher. Over 8 eV ε₁ often grazes zero, so the plasmon can be many eV wide, and another zero could have counted. Its energy hasn't been tested against measurement.", "The remaining notes are on the crystal's structure and ground state.", "r²SCAN can give a metal moments that are too large, or that the real one lacks, and can choose the wrong order."], "caution": "The crystal's structure or ground state is in some doubt; see the notes after the results.", "values": {"unscreened_plasma_energy_of_free_electrons_eV": 6.59, "least_unscreened_plasma_energy_over_polarisations_eV": 6.19, "polarisation_of_plasmon_and_onset": "along c", "lowest_plasmon_eV": 17.87, "interband_onset_eV": null, "reflectance_percent": {"450 nm": 43, "550 nm": 40, "633 nm": 38, "650 nm": 41}, "permittivity_at_633_nm": {"ε1": 0.43, "ε2": 8.3}, "dip_in_reflectance": {"wavelength_nm": 610, "reflectance_percent": 37}, "interband_ε2": {"0.5 eV": 11, "0.75 eV": 6.2, "1 eV": 9.0, "1.25 eV": 14, "1.5 eV": 11, "2 eV": 8.0, "3 eV": 13, "5 eV": 7.5}, "colour_CIELAB": {"L*": 69, "a*": -1, "b*": -4, "C*": 5}, "sunlight_absorbed_by_an_opaque_piece_percent": 41, "daylight_through_a_10_nm_film_percent": 39, "width_of_hyperbolic_range_eV": 0.0, "absorption_of_a_small_sphere_in_water_um2_per_um3": {"400 to 700 nm": 19, "700 to 1350 nm": 8.5}, "mean_interband_ε2_from_800_to_2500_nm": 10}, "structure": {"cell": {"a": 4.176, "c": 3.246}, "sites": [["Mn", "1a", 0, 0, 0], ["Pd", "1c", 0.5, 0.5, 0], ["Al", "2e", 0, 0.5, 0.5]], "relaxed_in": "r²SCAN", "starting_structure": "a calculated one from the Alexandria database"}, "ground_state": {"method": "r²SCAN", "program": "dft", "energy_above_hull_meV_per_atom": 52, "magnetic_order": "ferromagnetic"}, "notes_on_the_results": {"notes": ["The free electrons' plasma energy is 6.59 eV (6.2 across c and 7.3 along c). The plasmon is given for light polarised along c, where the crystal conducts best. That polarisation's ε₁ first rises through zero at 1.98 eV, but with an ε₂ of 8.7 that is too damped to count as a plasmon. The lowest zero that is sharp, or has little loss, is the plasmon at 17.87 eV.", "Up to 8 eV, the mean ε₂ of the transitions between bands has local peaks of 14 at 1.3 eV and 13 at 3.0 eV. For light polarised along c, the ε₂ of the transitions between bands is already over 1 at 0.3 eV, the lowest energy that is looked at, so no onset is given. A clear window, in which it stays under 1 just above the plasmon, is looked for only where the plasmon lies under 5 eV.", "At 633 nm, by axis, ε is 0.87 + 8.2i across c and −0.43 + 8.5i along c. Depending on the polarisation, it reflects 37% across c and 41% along c, a contrast of 4 points.", "Between 0.5 and 5 eV, a small sphere of it in water absorbs with its most prominent peak at 1.83 eV, where its cross-section for each volume is 24 μm² per μm³ and ε is −3.6 + 7.3i for the polarisation that absorbs most. By 5 eV that cross-section has risen further, to 58. The sphere's plasmon needs ε₁ near −3.5 and a small ε₂.", "From 3.29 eV to 4.57 eV, ε₁ is negative for one polarisation and positive for another, and that is the widest of several such stretches. But to count as hyperbolic it has to be larger in size than ε₂ in both, and no such range is 0.05 eV wide. Within that stretch it comes nearest at 3.84 eV, where ε is 1.8 + 9.7i across c and −2.5 + 13i along c.", "The remaining notes are on the crystal's structure and ground state.", "Another structure of this formula, one built by analogy with a form of MnNiAl₂, in space group P4/mmm too but with its atoms arranged differently, lies 19 meV per atom below the crystal."]}, "run_times": {"this_property": ["r²SCAN single point with independent-particle optics (4 atoms, 3,630 k-points, 1,815-point k-mesh for the optics, 51 bands, k·p interpolation between the k-points, spin-polarised): 2.1 min on 4 vCPUs (Intel Xeon)."]}}